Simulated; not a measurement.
{"formula": "AcIn(PO4)2", "space_group": "P-3", "property": "Bader charges", "method": {"name": "r²SCAN, with Bader's analysis of the density", "program": "our DFT code", "known_error": "In our tests on over 100 crystals, our DFT code's and VASP's mean charges of an element differed by 0.01 e in the median, and by about 0.3 e at most, in perchlorates, where our DFT code's match a calculation with all the electrons."}, "notes": ["A Bader charge is not an oxidation state: in a salt it's usually smaller, and in an alloy it also counts how the atoms share the space.", "Our own script averages the atoms' charges, and gives any maximum of the density on a bond between two like atoms of a non-metal or metalloid to those atoms.", "The values leave out spin–orbit coupling.", "The remaining notes are on the crystal's structure and ground state.", "The gap in r²SCAN is typically 20 to 30% too narrow, by our tests."], "values": {"mean_charges_e": {"In": 2.14, "Ac": 2.43, "P": 3.88, "O": -1.54}, "mean_basin_volumes_Å3": {"In": 11.5, "Ac": 21.2, "P": 2.8, "O": 15.3}}, "structure": {"cell": {"a": 5.003, "c": 7.397}, "sites": [["In", "1a", 0, 0, 0], ["Ac", "1b", 0, 0, 0.5], ["P", "2d", "1/3", "2/3", 0.2558], ["O", "2d", "1/3", "2/3", 0.4636], ["O", "6g", 0.0784, 0.3466, 0.1938]], "relaxed_in": "r²SCAN", "starting_structure": "a calculated one from the Alexandria database"}, "ground_state": {"method": "r²SCAN", "program": "our DFT code", "energy_above_hull_meV_per_atom": 30, "magnetic_order": "none"}, "run_times": {"this_property": ["Our DFT code, r²SCAN single point with Bader charges (12 atoms, 288 k-points): 39 s on 4 vCPUs (Intel Xeon)."]}}